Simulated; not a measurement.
{"formula": "Ca2InGaO5", "space_group": "Cmc2_1", "property": "large polarons", "method": {"name": "r²SCAN, by Fröhlich's model and Feynman's solution of it, from the band masses, the Born charges and the vibrations at Γ", "program": "dft", "known_error": "In our tests on six simple semiconductors and halides, the electrons' coupling lay within 20% of the value that follows from measurements in five (listed by Devreese, arXiv:cond-mat/0004497) and was half of it in CuCl (whose measured phonon we took from memory), and holes, edges of d or f bands and compounds of Pb, Bi or Po weren't tested."}, "notes": ["Spin–orbit coupling is left out. Where an edge is made of the levels of In, other than s levels, it can change that carrier's mass severalfold, and the other values change with the mass.", "Masses are in electron masses, at the polar phonons' energy from each band edge, and α is the Fröhlich coupling. The model leaves out short-range forces, which can trap a carrier whatever its α.", "Here k is in the reciprocal vectors of the cell that is given.", "The remaining notes are on the crystal's structure and ground state.", "The gap in r²SCAN is typically 20 to 30% too narrow, by our tests."], "values": {"electron_frohlich_coupling": 1.54, "electron_polaron_binding_meV": 105, "electron_polaron_mass_m_e": 0.46, "hole_frohlich_coupling": 4.43, "hole_polaron_binding_meV": 319, "hole_polaron_mass_m_e": null, "mean_longitudinal_polar_phonon_meV": 67}, "structure": {"cell": {"a": 3.217, "b": 13.445, "c": 10.706}, "sites": [["Ca", "4a", 0, 0.1251, 0], ["Ca", "4a", 0, 0.1277, 0.4817], ["In", "4a", 0, 0.2356, 0.7271], ["Ga", "4a", 0, 0.4961, 0.2514], ["O", "4a", 0, 0.067, 0.7052], ["O", "4a", 0, 0.2738, 0.3634], ["O", "4a", 0, 0.284, 0.0894], ["O", "4a", 0, 0.3869, 0.664], ["O", "4a", 0, 0.4917, 0.9232]], "relaxed_in": "r²SCAN", "starting_structure": "a calculated one from the Alexandria database"}, "ground_state": {"method": "r²SCAN", "program": "dft", "energy_above_hull_meV_per_atom": 13, "magnetic_order": "none"}, "notes_on_the_results": {"notes": ["ε∞ is 3.73 and ε₀ is 11.5, and 1/ε∞ − 1/ε₀, as a mean over directions, is 0.181. The longitudinal polar modes that screen most lie between 46 and 89 meV.", "Electrons, at Γ: the conductivity mass is 0.35, and α uses ⟨√m⟩² = 0.35. Summed over the polar modes, α is 1.54, and with a mean phonon of 67 meV the length √(ħ/2mω) is 12.8 Å. The polaron is bound by 105 meV, and its mass is 0.46.", "Holes, at a point near k = (0.25, 0.34, 0): the conductivity mass is 2.1, and α uses ⟨√m⟩² = 2.9. Summed over the polar modes, α is 4.43, and with a mean phonon of 68 meV the length √(ħ/2mω) is 4.4 Å. The polaron is bound by 319 meV, and its mass is 15. With the band's anisotropy, the coupling is taken to add to the polaron's mass as α = 6.06 would in a round band. By direction and band, the masses run from about 0.92 to 18 or more, so one mass stands for them only roughly. The polaron's mass counts as no value, since at so strong a coupling it rises steeply with any error in α, and the carrier may trap itself. Another valley at the zone-boundary point k = (0, 1, 0), 0.09 eV further from the gap, is left out."]}, "run_times": {"this_property": ["r²SCAN DFPT Γ-point phonons, permittivity and Born charges with their ground state (18 atoms, 81 k-points, further k-points of its own for the field's response): 54 s on 16 vCPUs (AMD EPYC).", "r²SCAN single point with band energies, 2 runs (18 atoms, 81 k-points): 14 s (bands at 56 k-points) and 29 s (bands at 197 k-points) on 16 vCPUs (AMD EPYC).", "r²SCAN single point with band energies, 4 runs (18 atoms, 81 k-points): from 14 s to 25 s (both of those: bands at 4 k-points) on 4 vCPUs (AMD EPYC), summing to 76 s.", "Together these used 31 vCPU-minutes."]}}